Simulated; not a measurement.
{"formula": "CaLaPd2Cu2", "space_group": "P-3m1", "property": "orbital make-up of the electronic states", "method": {"name": "r²SCAN, with Löwdin's projections of the states", "program": "our DFT code", "known_error": "In our tests on 61 crystals, our DFT code and VASP agreed within 0.05 eV on a centre and 1 point on a share nine times in ten, but another choice of orbitals often changes a share by 10 to 60% of itself, and typically moves a centre by 0.1 eV, or by 0.3 for an early metal's d and 0.7 for a metal's p."}, "notes": ["Our DFT code projects the states on free atoms' orbitals, made orthogonal by Löwdin's method, and our own script averages over energy, so counts and shares are approximate.", "A shell's centre is the mean energy of the middle 80% of its filled states, over all its element's atoms, and its marks are the means around their 10% and 90% points. Its count includes its share of the bonds, so a formally empty shell has one too.", "Energies are from the Fermi level, and states are counted down to −12 eV, or −17 for La 5d. A shell may have gaps between its marks, so its centre is a mean and needn't be a level. Weight in a distant band can pull a mark far out, and the centre too.", "Densities of states are of both spins, and are converged to about 5%, except beside narrow peaks and in dips. Those at the Fermi level are averaged over about 0.1 eV, so beside a steep edge they take in its tail.", "The rest of the states lies in shells that aren't named, such as most elements' outer s, or in no orbital, as between the atoms. Most metals' empty p shells aren't projected on, so their neighbours' counts and shares take in part of that weight.", "The empty d shell of Ca is projected on for the shares, and not for the counts.", "The d shells of Ca and La are wide enough to take in part of the neighbours' states, so their weight in the filled states and at the Fermi level can be too high.", "The f shell of La is empty in the free atom, so its count is mixed in from other states, and its weight in the filled states and at the Fermi level depends much on the projection."], "structure": {"cell": {"a": 4.326, "c": 7.721}, "sites": [["Ca", "1a", 0, 0, 0], ["La", "1b", 0, 0, 0.5], ["Pd", "2d", "1/3", "2/3", 0.2528], ["Cu", "2d", "1/3", "2/3", 0.7615]], "relaxed_in": "r²SCAN", "starting_structure": "a calculated one from the Alexandria database"}, "values": {"filled_shells": {"La 5d": {"electrons_per_atom": 2.1, "centre_eV": -2.55, "lower_mark_eV": -4.5, "upper_mark_eV": -0.4}, "La 4f": {"electrons_per_atom": 0.2, "centre_eV": -2.22, "lower_mark_eV": -3.9, "upper_mark_eV": -0.3}, "Pd 4d": {"electrons_per_atom": 9.5, "centre_eV": -3.09, "lower_mark_eV": -4.1, "upper_mark_eV": -1.8}, "Cu 3d": {"electrons_per_atom": 9.8, "centre_eV": -2.74, "lower_mark_eV": -3.8, "upper_mark_eV": -1.8}}, "states_at_the_fermi_level_per_eV_per_atom": 0.3, "mean_states_per_eV_per_atom_in_ranges_from_the_fermi_level": {"−1.5 to 0 eV": 0.39, "−0.3 to 0 eV": 0.35, "0 to 0.3 eV": 0.3, "0 to 1.5 eV": 0.64}, "shares_at_the_fermi_level_percent": {"La 5d": 27, "Pd 4d": 12, "Ca 3d": 11, "Cu 3d": 9, "La 4f": 3, "the rest": 38}, "states_at_the_fermi_level_per_eV_per_atom_of_its_element": {"Ca 3d": 0.21, "La 5d": 0.49, "La 4f": 0.053, "Pd 4d": 0.1, "Cu 3d": 0.083}}, "ground_state": {"method": "r²SCAN", "program": "our DFT code", "energy_above_hull_meV_per_atom": 51, "magnetic_order": "none"}, "notes_on_the_results": {"notes": ["Within 1.5 eV of the Fermi level the density of states, per eV and atom and averaged over about 0.1 eV, is highest (1.21) at the upper end of that range. Within 1.5 eV of the Fermi level it is lowest (0.23) at −1.25 eV."]}, "run_times": {"this_property": ["Our DFT code, r²SCAN single point with density of states, 2 runs (6 atoms, 500 k-points, 2,916-point k-mesh for the density of states): 10 to 14 s each on 16 vCPUs (AMD EPYC).", "Of these, the runs added for the analysis of the shells (methods run: r²SCAN) used 2.7 vCPU-minutes.", "Of these, the runs added for the analysis of the Fermi level (methods run: r²SCAN) used 3.7 vCPU-minutes.", "A calculation may also rest on runs that weren't added for it."]}}